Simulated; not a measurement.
{"formula": "Cr3B7O13F", "space_group": "F-43c", "property": "band gap and magnetic moments under pressure", "method": {"name": "r²SCAN+U (U = 1 eV on Cr), from cells of slightly less and more volume with the shape and atoms relaxed, at 0 K", "program": "dft", "known_error": "In our tests of r²SCAN on nine mostly stiff crystals without moments, the gap's dE/d ln V was on average 1.0 eV from the measured one and its dE/dP 7 meV per GPa, though a soft crystal's error per GPa can be many times that, and those tests say nothing of a magnet's slopes."}, "notes": ["The remaining notes are on the crystal's structure and ground state.", "In our tests on oxides, the gap in r²SCAN with a U missed measured ones by 0.5 eV on average, and was about as often too wide as too narrow.", "r²SCAN+U can choose the wrong magnetic order, or give one to a crystal that really has none."], "caution": "Some of these results are doubtful; see the notes after them.", "values": {"gap_slope_with_pressure_meV_per_GPa": null, "gap_slope_with_log_volume_eV": null, "least_direct_gap_slope_with_log_volume_eV": null, "log_moment_slope_with_log_volume": null, "hydrostatic_bulk_modulus_GPa": null}, "structure": {"cell": {"a": 12.074}, "sites": [["Cr", "24c", 0, 0.25, 0.25], ["B", "24d", 0.25, 0, 0], ["B", "32e", 0.0801, 0.0801, 0.0801], ["O", "8a", 0, 0, 0], ["O", "96h", 0.0188, 0.0969, 0.1799], ["F", "8b", 0.25, 0.25, 0.25]], "relaxed_in": "r²SCAN+U (U = 1 eV on Cr)", "starting_structure": "a calculated one from the Alexandria database"}, "ground_state": {"method": "r²SCAN+U", "program": "dft", "energy_above_hull_meV_per_atom": 7, "band_gap_eV": 2.9, "magnetic_order": "antiferromagnetic", "kind_of_order_is_decided_in_this_method": false}, "notes_on_the_results": {"notes": ["Under pressure the cell has a strain that costs next to nothing, so no slope is given.", "A small strain leads to a lower energy, so the structure may be unstable, and these results are for it with its symmetry kept.", "The remaining notes are on the crystal's structure and ground state.", "The lowest calculated mixture of competing phases rests on the fitted energy of Cr, with which that metal's compounds are usually off by 0.1 eV for each of its atoms, and seldom by over 0.3. Alloys and other metal-rich compounds of Cr are left out in r²SCAN+U, and one of them might lower the mixture.", "The magnetic order is undecided, since the lowest states are too close to rank with confidence.", "The gap depends on the order: in r²SCAN+U and on the same k-points, another state, with a net moment of 4.0 μB per formula unit, has a gap that is 0.36 eV narrower."]}, "run_times": {"this_property": ["r²SCAN+U relaxation in a fixed cell, 3 runs (48 atoms, 108 k-points, spin-polarised): from 68 s (1 step) to 7.8 min (10 steps) on 16 vCPUs (Intel Xeon), summing to 15 min."]}}